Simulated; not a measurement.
{"material": "amorphous HfO₂", "defect": "Mg in place of Hf", "method": "These results are calculated by density functional theory, in the hybrid HSE06 unless a key names another functional. The film is modelled by 6 periodic cells, with no surface, which were chosen from 12 for a low energy and a wide gap. First the learned potential PET-MAD-S 1.6 quenched them from the melt at about 70 K/ps, with springs to keep hot anions from pairing. r²SCAN then aged each by keeping whichever of over 100 local disturbances lowered it, and r²SCAN+rVV10 relaxed it to zero stress. Plain r²SCAN then relaxed its atoms once more. Each site is a random Hf atom of a cell. The film only relaxes about the defect, and isn't melted or annealed with it, so an impurity that was there during growth may be bonded otherwise. Our plane-wave PAW DFT code relaxed each charge at fixed volume and spin, first in r²SCAN (500 eV) from distorted starts and from the neighbouring charges' structures, and then in HSE06 (450 eV) from the best of those, at Γ. Spin–orbit coupling and zero-point motion are left out. Charged cells have Kumagai and Oba's correction, and vertical levels that of Gake et al., both in our own code, with the film's dielectric constants from perturbation theory in r²SCAN, at Γ in one to three of its cells.", "known_error": "In our tests, mostly on vacancies, H and main-group guests in oxides and nitrides, a site's thermodynamic level in HSE06 moved by 0.05 eV in VASP at the same structures (root mean square), by 0.2 in a cell four times as large, and by 0.2 with 60% more starts, which moved a mean of six sites by 0.1. Most hardly moved, and a few by 1 eV or more. Those starts moved HSE06's vertical levels by 0.4 eV, and formation energies in both HSE06 and r²SCAN by 0.2, apart from two sites in Si₃N₄. Where we compared them, HSE06's gaps of such cells lay from about 1.5 eV under measured ones (SiO₂ and AlN) to about 1 over (Nb₂O₅), so whether a level near an edge is in a real film's gap isn't settled.", "check_against_measurements": "In HSE06, eleven vertical levels in amorphous oxides were 0.9 eV from measured absorption, photoemission and detrapping energies (root mean square), which misses our bar of 0.6, though an absorption also has the attraction that these leave out. The error in a change was 1.2 eV, against 2.1 for predicting none. HSE06's thermodynamic levels in two silicate glasses failed against redox potentials in melts: under 80% of pairs were in order, and changes were worse than predicting none. A melt compensates each charge and these cells don't, and the errors follow the defect's charge, by about 1 eV for each unit.", "definitions": "A level is the Fermi level at which two relaxed charges are equal in energy, whatever barrier lies between them. A vertical level keeps the atoms of its first charge, and has no attraction between electron and hole. Each method's edges are its own highest filled and lowest empty levels of the same cell with nothing added. They can be tail states, and they and the film's own traps can lie on the miscoordinated atoms that a fast quench leaves. U is the level at which a charge gains an electron less that at which it loses one. It is given only at sites where every carrier is on or beside the defect, and the spin on the Mg changes in both steps with no bond between anions made or broken, so its mean needn't be the difference of the mean levels. A carrier counts as spread if under about half of it lies in a sphere of 15 atoms' volume. So small a cell can't hold a shallow, hydrogen-like state. A state with no unpaired electron is spin-restricted. Each method has its own state of each charge, which is the lowest that it found, except that one with a spread carrier has to be 0.7 eV lower to count, and one with a carrier trapped elsewhere 0.5 eV. Charges that weren't tried can be lower, as the film itself can trap further carriers. A bond is any contact within 0.45 Å of the covalent radii's sum that no third atom bridges at over 80°. Formation energies have the Fermi level at the method's own valence edge, and exchange atoms with hcp Mg and hcp Hf. They leave out what the glass itself gained, where undoing the defect shows a gain. If the Mg held all the change, its formal valence would be the charge plus 4. An atom's spin or share is that in its Voronoi cell.", "charges_tried": ["0", "−1", "−2"], "site": "5 of 6", "place_angstrom": [1.15, 1.34, 0.29], "bonds_of_the_Hf_that_was_there_in_r2scan": "O at 2.09, O at 2.16, O at 2.16, O at 2.17, O at 2.19, O at 2.23, O at 2.29, O at 2.58 Å", "the_host_cells_atoms_by_number_of_bonds_in_r2scan": {"Hf": {"5": 1, "6": 17, "7": 16, "8": 1, "9": 1}, "O": {"2": 2, "3": 48, "4": 22}}, "structure_before_relaxing_made_from_the_r2scan_host": {"lattice_angstrom": [[11.121, 0.202, -0.323], [0.203, 11.042, -0.149], [-0.323, -0.149, 10.817]], "positions_angstrom": {"Hf1": [4.98, 5.27, 3.17], "Hf2": [10.66, 5.91, 9.07], "Hf3": [10.78, 9.32, 4.62], "Hf4": [8.72, 0.39, 9.89], "Hf5": [2.32, 7.56, 9.04], "Hf6": [1.1, 0.61, 3.82], "Hf7": [5.89, 2.84, 9.09], "Hf8": [9.4, 3.11, 7.99], "Hf9": [2.0, 3.44, 8.98], "Hf10": [10.93, 4.09, 4.29], "Hf11": [3.6, 10.79, 1.56], "Hf12": [7.27, 9.58, 3.83], "Hf13": [7.41, 6.51, 8.43], "Hf14": [3.95, 2.83, 0.96], "Hf15": [3.06, 3.45, 5.33], "Hf16": [5.07, 8.08, 0.46], "Hf17": [4.77, 7.04, 6.09], "Hf18": [9.9, 5.91, 1.85], "Hf19": [1.32, 6.04, 6.31], "Hf20": [9.69, 2.65, 1.61], "Hf21": [2.74, 8.35, 3.7], "Hf22": [10.43, 8.99, 8.41], "Hf23": [6.66, 0.23, 1.15], "Hf24": [2.11, 5.66, 0.87], "Hf25": [8.87, 1.4, 5.24], "Hf26": [3.83, 10.67, 5.91], "Hf27": [0.79, 0.04, 7.75], "Hf28": [7.2, 9.42, 6.94], "Hf29": [5.41, 1.33, 4.02], "Hf30": [8.52, 8.48, 0.38], "Hf31": [6.93, 5.32, 0.62], "Hf32": [4.43, 10.72, 9.2], "Hf33": [6.43, 3.91, 5.71], "Hf34": [0.59, 8.79, 1.26], "Hf35": [8.18, 6.65, 5.09], "O36": [8.67, 4.35, 1.07], "O37": [10.14, 7.97, 1.64], "O38": [5.57, 1.1, 10.1], "O39": [9.6, 5.77, 3.84], "O40": [1.12, 7.64, 5.08], "O41": [0.56, 7.69, 10.29], "O42": [5.56, 6.47, 1.66], "O43": [5.19, 10.17, 0.38], "O44": [9.01, 8.42, 4.2], "O45": [1.25, 2.38, 4.8], "O46": [3.94, 3.25, 9.78], "O47": [5.96, 7.8, 7.59], "O48": [0.91, 9.47, 3.23], "O49": [6.46, 4.76, 9.46], "O50": [1.7, 5.43, 9.55], "O51": [2.92, 0.15, 7.9], "O52": [0.31, 6.98, 7.92], "O53": [10.58, -0.02, 9.11], "O54": [3.12, 10.57, 3.61], "O55": [3.07, 6.75, 7.3], "O56": [9.07, 7.45, 9.44], "O57": [3.5, 6.95, 0.02], "O58": [9.49, 2.67, 3.74], "O59": [3.82, 1.52, 5.39], "O60": [0.0, 3.83, 8.78], "O61": [4.81, 3.33, 3.99], "O62": [5.56, 10.47, 4.6], "O63": [1.73, 7.18, 2.15], "O64": [0.06, 5.55, 0.54], "O65": [4.97, 1.23, 2.02], "O66": [7.13, 9.21, 1.81], "O67": [4.55, 5.03, 5.66], "O68": [10.21, 1.58, 6.78], "O69": [8.44, 3.38, 6.28], "O70": [6.57, 8.01, 5.03], "O71": [6.51, 7.24, 10.26], "O72": [10.36, 2.31, -0.39], "O73": [5.53, 10.49, 7.42], "O74": [10.8, 5.14, 6.0], "O75": [7.87, 2.03, 8.84], "O76": [2.0, 3.34, 0.27], "O77": [7.16, 0.42, 3.14], "O78": [8.53, 7.67, 6.91], "O79": [7.39, 10.06, 10.35], "O80": [1.75, 4.89, 4.66], "O81": [3.7, 8.69, 5.56], "O82": [8.36, -1.0, 8.35], "O83": [6.99, 5.67, 6.59], "O84": [2.42, 1.56, 2.18], "O85": [3.38, 4.58, 2.01], "O86": [4.05, 6.82, 4.01], "O87": [1.18, 1.61, 9.02], "O88": [6.84, 5.29, 4.09], "O89": [5.77, 3.83, 1.31], "O90": [3.92, 8.78, 2.04], "O91": [2.39, 3.99, 7.09], "O92": [8.87, 5.04, 8.53], "O93": [8.27, 1.39, 0.86], "O94": [10.12, 9.84, -0.04], "O95": [8.08, 10.58, 5.48], "O96": [11.11, 1.24, 1.8], "O97": [1.44, 9.28, 8.47], "O98": [1.82, 10.35, 0.72], "O99": [5.49, 3.0, 7.24], "O100": [10.67, 9.74, 6.53], "O101": [1.69, 10.79, 5.66], "O102": [6.91, 2.06, 5.01], "O103": [10.45, 11.26, 4.11], "O104": [3.31, 0.96, -0.1], "O105": [8.13, 6.72, 1.45], "O106": [3.96, 8.71, 9.39], "O107": [11.02, 4.19, 2.27], "Mg108": [1.15, 1.34, 0.29]}}, "gap_in_hse06_ev": 5.72, "gap_in_r2scan_ev": 4.56, "levels": [{"charges": "0/−1", "above_valence_edge_in_hse06_ev": 2.52, "below_conduction_edge_in_hse06_ev": 3.2, "above_valence_edge_in_r2scan_ev": 1.44, "notes_on_hse06": ["Here the spin changes on the atoms beside the Mg, and hardly on the Mg itself."]}, {"charges": "−1/−2", "above_valence_edge_in_hse06_ev": 1.27, "below_conduction_edge_in_hse06_ev": 4.45, "above_valence_edge_in_r2scan_ev": 0.59, "notes_on_hse06": ["Here the spin changes on the atoms beside the Mg, and hardly on the Mg itself."]}, {"charges": "0/−2", "above_valence_edge_in_hse06_ev": 1.89, "below_conduction_edge_in_hse06_ev": 3.83, "above_valence_edge_in_r2scan_ev": 1.02}], "vertical_levels": [{"from_charge": "−1", "to_charge": "−2", "above_valence_edge_in_hse06_ev": 2.72, "below_conduction_edge_in_hse06_ev": 3.0}], "states_in_hse06": [{"charge": "0", "unpaired_electrons": 0, "carriers": "on or beside the defect", "lowest_of_the_charges_tried_at_fermi_levels": "below 1.89 eV", "formation_energy_in_r2scan_ev": 6.32, "bonds_of_the_added_Mg": "O at 2.00, O at 2.04, O at 2.10, O at 2.14, O at 2.24, O at 2.38 Å", "new_bonds_between_anions": ["O84–O96 at 1.45 Å"], "other_minima": [{"uncorrected_energy_over_this_in_hse06_ev": 0.81, "unpaired_electrons": 0, "carriers": "some trapped elsewhere in the film"}, {"uncorrected_energy_over_this_in_hse06_ev": 1.1, "unpaired_electrons": 2, "carriers": "some trapped elsewhere in the film"}], "unpaired_electrons_tried_in_either_method": [0, 2], "starts": {"HSE06": 3, "r²SCAN": 25}, "largest_force_ev_per_angstrom": 0.011, "relaxed_positions_of_atoms_that_moved_over_0.15_angstrom": {"Hf3": [10.72, 9.18, 4.49], "Hf6": [1.11, 0.52, 4.08], "Hf14": [4.05, 2.83, 0.67], "Hf20": [9.84, 2.71, 1.48], "Hf22": [10.36, 8.91, 8.21], "O45": [1.25, 2.35, 4.95], "O46": [3.92, 3.13, 9.49], "O49": [6.52, 4.88, 9.37], "O53": [10.56, -0.17, 9.02], "O58": [9.59, 2.56, 3.64], "O60": [-0.1, 3.8, 8.99], "O65": [4.76, 1.32, 2.07], "O69": [8.48, 3.43, 6.11], "O72": [10.44, 2.05, -0.31], "O74": [10.9, 4.93, 6.08], "O76": [2.19, 3.54, 0.22], "O77": [7.01, 0.4, 3.12], "O84": [1.97, 1.49, 2.37], "O85": [3.62, 4.53, 1.94], "O87": [1.16, 1.6, 8.82], "O89": [5.96, 3.64, 0.67], "O92": [8.89, 5.13, 8.39], "O94": [10.09, 9.94, 0.18], "O96": [11.68, 1.44, 1.83], "O97": [1.4, 9.19, 8.33], "O99": [5.63, 3.06, 7.29], "O100": [10.63, 9.68, 6.37], "Mg108": [1.11, 0.97, -0.14]}}, {"charge": "−1", "unpaired_electrons": 1, "carriers": "on or beside the defect", "formation_energy_in_r2scan_ev": 7.76, "correction_included_in_hse06_ev": 0.33, "bonds_of_the_added_Mg": "O at 2.06, O at 2.07, O at 2.23, O at 2.25, O at 2.25, O at 2.33 Å", "atoms_with_most_spin": [{"atom": "O87", "spin": 0.77, "from_the_added_atom_angstrom": 2.2, "bonds": "Hf at 2.10, Hf at 2.13, Mg at 2.23 Å"}, {"atom": "O51", "spin": 0.12, "from_the_added_atom_angstrom": 3.7, "bonds": "Hf at 2.05, Hf at 2.11, Hf at 2.16 Å"}], "other_minima": [{"uncorrected_energy_over_this_in_hse06_ev": -0.3, "unpaired_electrons": 1, "carriers": "some trapped elsewhere in the film"}], "unpaired_electrons_tried_in_either_method": [1], "starts": {"HSE06": 4, "r²SCAN": 11}, "largest_force_ev_per_angstrom": 0.037, "relaxed_positions_of_atoms_that_moved_over_0.15_angstrom": {"Hf9": [2.11, 3.53, 9.03], "Hf14": [3.83, 2.86, 1.07], "Hf20": [9.83, 2.63, 1.48], "O76": [2.1, 3.59, 0.27], "O84": [2.67, 1.64, 2.47], "O87": [1.24, 1.63, 8.88], "Mg108": [1.02, 1.06, 0.09]}}, {"charge": "−2", "unpaired_electrons": 0, "lowest_of_the_charges_tried_at_fermi_levels": "above 1.89 eV", "formation_energy_in_r2scan_ev": 8.35, "correction_included_in_hse06_ev": 0.84, "bonds_of_the_added_Mg": "O at 2.07, O at 2.09, O at 2.13, O at 2.25, O at 2.27, O at 2.39 Å", "unpaired_electrons_tried_in_either_method": [0], "starts": {"HSE06": 2, "r²SCAN": 8}, "largest_force_ev_per_angstrom": 0.032, "relaxed_positions_of_atoms_that_moved_over_0.15_angstrom": {"Hf20": [9.85, 2.63, 1.47], "O76": [2.07, 3.55, 0.28], "O84": [2.68, 1.62, 2.48], "Mg108": [1.04, 1.08, -0.03]}}]}